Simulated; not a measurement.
{"formula": "Ti6PdAl3", "space_group": "P2_1/m", "property": "magnetic ground state among collinear orders", "method": {"name": "r²SCAN", "program": "dft", "known_error": "On metals with no moment on V to Ni or in an f shell in our tests, it told rightly whether a magnet has a net moment or is an antiferromagnet in 4 of 7, gave moments to 7 of 18 that have no magnetic order, and made weak magnets' moments several times too large. Its competing phases and elements may have used any of our builds. Put on one zero, their energies agreed within 0.13 meV per atom in nine of ten, but about one magnetic run in fifty ended in another state."}, "notes": ["The moments are spins alone, and a site's is that within a sphere whose radius is about 0.4 of its atom's shortest bond.", "A label such as Ti1 counts that element's sites, in the structure's order.", "r²SCAN can give a metal moments that are too large, or that the real one lacks, and can choose the wrong order."], "caution": "Some of these results are doubtful; see the notes after them.", "values": {"magnetic_order": "antiferromagnetic", "kind_of_order_is_decided_in_this_method": true, "net_moment_μB_per_formula_unit": 0.0, "site_moments_μB": {"Ti1": [0.64, -0.64], "Ti2": [0.35, -0.35], "Ti3": [0.67, -0.67], "Ti4": [0.54, -0.54], "Ti5": [0.67, -0.67], "Ti6": [0.45, -0.45], "Pd": [0.04, -0.04]}, "list_of_orders": [{"order": "the ground state's order (spins opposed in none of the Ti1–Ti2 pairs at 2.76 Å, all of the Ti1–Ti3 pairs at 2.79 Å, none of the Ti5–Ti6 pairs at 2.84 Å and all at 2.86 Å)", "energy_meV_per_magnetic_atom": -7.7}, {"order": "spins opposed in all of the Ti1–Ti2 pairs at 2.76 Å, none of the Ti1–Ti3 pairs at 2.79 Å, none of the Ti5–Ti6 pairs at 2.84 Å and all at 2.86 Å", "energy_meV_per_magnetic_atom": -6.6}, {"order": "spins opposed in none of the Ti1–Ti2 pairs at 2.76 Å and all of the Ti1–Ti3 pairs at 2.79 Å (0.4 to 0.7 μB on only 5/6 of the Ti)", "energy_meV_per_magnetic_atom": -2.4}, {"order": "spins opposed in all of the Ti1–Ti2 pairs at 2.76 Å, none of the Ti1–Ti3 pairs at 2.79 Å, none of the Ti5–Ti6 pairs at 2.84 Å and none at 2.86 Å (0.2 to 0.7 μB on Ti)", "energy_meV_per_magnetic_atom": 0}]}, "structure": {"cell": {"a": 7.658, "b": 4.623, "c": 9.697, "beta": 108.78}, "sites": [["Ti", "2e", 0.0078, 0.25, 0.3495], ["Ti", "2e", 0.198, 0.25, 0.6398], ["Ti", "2e", 0.3961, 0.25, 0.4336], ["Ti", "2e", 0.5997, 0.25, 0.2254], ["Ti", "2e", 0.8037, 0.25, 0.0468], ["Ti", "2e", 0.9885, 0.25, 0.83], ["Pd", "2e", 0.3962, 0.25, 0.936], ["Al", "2e", 0.2036, 0.25, 0.1314], ["Al", "2e", 0.5984, 0.25, 0.7438], ["Al", "2e", 0.7934, 0.25, 0.5299]], "relaxed_in": "r²SCAN", "starting_structure": "a calculated one from the Alexandria database"}, "ground_state": {"method": "r²SCAN", "program": "dft", "energy_above_hull_meV_per_atom": 44}, "notes_on_the_results": {"notes": ["By their coarse meshes of k-points, the list's energies can be several meV off.", "Spins are parallel out to 2.72 Å, and opposed in all of the Ti1–Ti2 pairs at 2.82 Å and in all of the Ti1–Ti3 pairs at 2.82 Å.", "This is the lowest state found from 56 collinear starts. The list's distances and energies, per Ti, are from rougher runs with fewer k-points, on the structure relaxed from parallel spins. With the two compared states relaxed and with the full k-points, this state lies 9.8 meV per Ti below the state that parallel spins led to. Some spins of a parallel start turned over by themselves, so there is no relaxed parallel state to compare with. The list leaves out further states, from −1.8 up."]}}